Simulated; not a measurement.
{"material": "amorphous Hf₈₀Y₁₁Mg₉ oxide", "nominal_atomic_percent": {"Hf": 28.02, "Mg": 3.15, "O": 64.97, "Y": 3.85}, "how_its_cells_were_made": "The learned potential PET-MAD-S 1.6 cooled 6 melts of about 100 atoms (starting temperature 4400 to 4500 K) at 96 to 99 K/ps, with its pressure corrected to DFT's, to 45% of their starting temperature, and then to 300 K in a few ps. VASP, in r²SCAN+rVV10 without spin, then relaxed each glass's atoms and volume at 0 K. Springs kept the hot anions from pairing. So fast a quench leaves more disorder than a real glass has, and the composition may really crystallise or unmix.", "cells": 6, "density": {"method": "The volume that VASP's r²SCAN+rVV10 gave after the learned potential's quench.", "known_error": "It was 4% from the measured density (root mean square) in 45 oxide glasses and dense films.", "g_per_cm3": 8.51}, "thermal_conductivity": {"method": "Calculated by the harmonic theory of Allen and Feldman, in r²SCAN+rVV10 without spin, by our plane-wave PAW DFT code. That relaxed each cell's atoms again at its volume, to 0.003 eV/Å, and found its force constants by perturbation theory, at 500 eV and Γ. They were interpolated to 4×4×4 wavevectors, with the long-ranged forces of the Born charges. A mode's diffusivity sums its couplings to the others by the heat flux, and we gave that sum's delta function a Gaussian's standard deviation of 1.1 meV, which is four spacings of the lower half of the modes. The modes have Bose–Einstein statistics, and the structure is frozen at every temperature. Anharmonicity, the long free paths of sound waves, any electrons' heat and a film's interfaces are left out.", "known_error": "It usually reads low, and it failed its check on films. For about 55 bulk oxide glasses at room temperature, it gave a median 0.8 of the measured value, and 0.65 to 1.1 for eight in ten. About a quarter of those were measured as diffusivities, which we multiplied by our own heat capacities. For 19 oxide and nitride films the median was 0.8 too, but that range was 0.5 to 1.6, and it predicted the changes between one laboratory's films no better than assuming none. In–Zn and In–Ga–Zn oxides read 0.45 to 0.75, and no oxide of Hf or Zr could be checked. Other temperatures are nearly unchecked, and the cold values can be much lower still, as Si₃N₄'s was at 100 K.", "numerical_tests": "In tests on three to fourteen oxide cells each, other k-points, a higher cutoff or HSE06 moved the value at 300 K by under 2%. Twice the atoms moved Al₂O₃'s by 2%, and SiO₂'s by −1 ± 8%. VASP's force constants, with our own sum, agreed within 3% in two cells.", "cautions": ["Some of these results are doubtful; see the notes after them."], "at_300_k_w_per_m_k": 0.828, "its_standard_error_over_the_cells": 0.007, "by_cell_at_300_k_w_per_m_k": {"1": 0.803, "2": 0.826, "3": 0.853, "4": 0.818, "5": 0.842, "6": 0.827}, "thermal_diffusivity_at_300_k_mm2_per_s": 0.331, "by_temperature_w_per_m_k": {"100 K": 0.412, "150 K": 0.567, "200 K": 0.684, "250 K": 0.768, "300 K": 0.828, "400 K": 0.903, "500 K": 0.944, "600 K": 0.968}, "notes_on_the_results": {"cautions": ["In cells 1, 3 and 4, some interpolated modes away from Γ are imaginary, and are left out."]}}, "minimum_thermal_conductivity": {"method": "Cahill and Pohl's formula, for comparison, with the speeds of sound from Voigt's averages of VASP's r²SCAN+rVV10 elastic constants. For those a learned potential proposed how the ions follow a strain.", "known_error": "For about 75 oxides and nitrides, the value at 300 K was a median 1.0 times the measured one, and 0.7 to 1.6 for eight in ten. Such cells' Young's moduli average about a fifth under the measured ones, so the speeds are probably a tenth low.", "longitudinal_and_transverse_speeds_km_per_s": [4.61, 2.41], "at_300_k_w_per_m_k": 0.88, "at_high_temperature_w_per_m_k": 0.97}, "thermodynamics": {"method": "Our harmonic sums over the same r²SCAN+rVV10 modes of our DFT code, at constant volume.", "known_error": "They weren't checked against measurements. They leave out anharmonicity, expansion, the glass transition and the configurational entropy.", "heat_capacity_j_per_g_k": {"100 K": 0.124, "150 K": 0.185, "200 K": 0.233, "250 K": 0.268, "300 K": 0.294, "400 K": 0.327, "500 K": 0.346, "600 K": 0.357}, "vibrational_entropy_at_300_k_j_per_k_and_mole_of_atoms": 20.5, "zero_point_energy_mev_per_atom": 66.7}, "vibrations": {"method": "Our sums over the same harmonic r²SCAN+rVV10 modes and Allen–Feldman diffusivities of our DFT code, with the cells pooled. A participation ratio is 1 where all atoms share a mode's energy equally.", "known_error": "They weren't checked against measurements. In four cells of various glasses, VASP's wavenumbers agreed within about 5 cm⁻¹ (root mean square). So small a cell describes the lowest band poorly, and overstates a localised mode's participation ratio.", "columns": ["per cent of the modes", "their mean diffusivity in mm²/s", "per cent of the conductivity at 300 K", "their mean participation ratio at Γ", "per cent of the infrared intensity at Γ, by the Born charges of every cell"], "by_wavenumber_per_cm": {"0 to 50": [2.0, 0.81, 6.2, 0.17, 0.1], "50 to 100": [8.2, 0.47, 15.1, 0.23, 0.7], "100 to 150": [10.2, 0.386, 15.2, 0.26, 1.5], "150 to 200": [9.1, 0.336, 11.4, 0.32, 2.8], "200 to 250": [8.1, 0.264, 7.7, 0.35, 6.2], "250 to 300": [7.1, 0.263, 6.4, 0.35, 12.2], "300 to 350": [6.7, 0.287, 6.3, 0.34, 13.5], "350 to 400": [7.0, 0.304, 6.5, 0.34, 16.8], "400 to 450": [7.0, 0.313, 6.3, 0.33, 12.7], "450 to 500": [7.1, 0.301, 5.6, 0.32, 10.4], "500 to 550": [6.7, 0.275, 4.4, 0.3, 7.3], "550 to 600": [5.8, 0.272, 3.5, 0.28, 6.2], "600 to 650": [4.3, 0.246, 2.1, 0.25, 4.4], "650 to 700": [3.2, 0.248, 1.4, 0.25, 1.8], "700 to 750": [3.6, 0.231, 1.3, 0.23, 1.6], "750 to 800": [2.5, 0.145, 0.5, 0.13, 0.9], "800 to 850": [1.1, 0.044, 0.1, 0.06, 0.6], "850 to 900": [0.1, 0.066, 0.0, 0.03, 0.2], "900 to 950": [0.1, 0.051, 0.0, 0.03, 0.1]}}, "dielectric_response": {"method": "Perturbation theory in r²SCAN+rVV10 by our DFT code, on a shifted 2×2×2 mesh, with the ions' part from the harmonic modes at Γ. One soft mode can dominate that part in a cell, so these are medians over every cell.", "known_error": "These weren't themselves checked against measurements. In 356 oxide cells both constants were a median 2% above those of a method in VASP, whose static constant erred by about 25% against measured oxides. That one was 1.6 to 1.8 times too high for five of nine films with much La or Zr, and only 0.4 to 0.6 of the four highest measured constants, those of Nb₂O₅, SrTa₂O₆, LaLuO₃ and a bismuth borate.", "electronic_dielectric_constant": 4.16, "static_dielectric_constant": 18.8, "mean_born_charges_e": {"Hf": 4.9, "Mg": 2.17, "O": -2.45, "Y": 3.88}}, "run_times": ["r²SCAN+rVV10 relaxation, perturbation theory with a field and Allen–Feldman sums in our DFT code, 6 runs (100 atoms): 804 to 921 s each on 16 vCPUs (AMD EPYC)."]}